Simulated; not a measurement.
{"formula": "Sr3Ce2PuN6", "space_group": "C2/m", "property": "Bader charges", "method": {"name": "r²SCAN, with Bader's analysis of the density", "program": "our DFT code", "known_error": "In our tests on over 100 crystals, our DFT code's and VASP's mean charges of an element differed by 0.01 e in the median, and by about 0.3 e at most, in perchlorates, where our DFT code's match a calculation with all the electrons."}, "notes": ["A Bader charge is not an oxidation state: in a salt it's usually smaller, and in an alloy it also counts how the atoms share the space.", "Our own script averages the atoms' charges, and gives any maximum of the density on a bond between two like atoms of a non-metal or metalloid to those atoms.", "The values leave out spin–orbit coupling.", "The remaining notes are on the crystal's structure and ground state.", "A partly filled 5f shell has several states in r²SCAN, and a calculation can end in one that is up to 0.1 eV per atom above the lowest, with another gap and another ranking of the magnetic orders.", "r²SCAN puts the filled 5f levels of plutonium too high and the empty ones too low, so the real gap may be much wider than r²SCAN's.", "r²SCAN can choose the wrong magnetic order, or give one to a crystal that really has none."], "caution": "The crystal's structure or ground state is in some doubt; see the notes after the results.", "values": {"mean_charges_e": {"Sr": 1.43, "Ce": 1.98, "Pu": 2.02, "N": -1.71}, "mean_basin_volumes_Å3": {"Sr": 17.5, "Ce": 17.1, "Pu": 17.3, "N": 16.5}}, "structure": {"cell": {"a": 6.26, "b": 10.864, "c": 6.328, "beta": 109.08}, "sites": [["Sr", "2a", 0, 0, 0], ["Sr", "4g", 0, 0.3333, 0], ["Ce", "4h", 0, 0.1679, 0.5], ["Pu", "2d", 0, 0.5, 0.5], ["N", "4i", 0.2446, 0, 0.7035], ["N", "8j", 0.2346, 0.3348, 0.7075]], "relaxed_in": "r²SCAN", "starting_structure": "a calculated one from the Alexandria database"}, "ground_state": {"method": "r²SCAN", "program": "our DFT code", "energy_above_hull_meV_per_atom": 7, "magnetic_order": "ferromagnetic", "kind_of_order_is_decided_in_this_method": false}, "notes_on_the_results": {"notes": ["The remaining notes are on the crystal's structure and ground state.", "The ground state's moments on plutonium are the spins alone, without the orbital moments that spin–orbit coupling brings. The real moments on plutonium, and their order, may be quite different, or they may vanish.", "The magnetic order is undecided, since the lowest states are too close to rank with confidence.", "The gap depends on the order: in r²SCAN and on the same k-points, another state, with opposed spins and no net moment, has a gap that is 0.10 eV wider."]}, "run_times": {"this_property": ["Our DFT code, r²SCAN single point with Bader charges (12 atoms, 192 k-points, spin-polarised): 52 s on 16 vCPUs (Intel Xeon)."]}}